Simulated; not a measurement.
{"formula": "SmCrS3", "space_group": "Pnma", "property": "electronic permittivity and Born charges", "method": {"name": "HSE06 perturbation theory, with the ions held, on the structure from r²SCAN, in its magnetic order", "program": "our DFT code", "known_error": "In our tests of HSE06 on 15 magnetic insulators, beside four in which it gave no value or didn't finish, the electronic permittivity was typically 6% from the measured one, and no crystal's mean error was much over 10%, except in two compounds of Eu, whose values were 20 and 51% too high, but no tested crystal had 4f in the core."}, "notes": ["The structure's stability wasn't tested in HSE06.", "The remaining notes are on the crystal's structure and ground state.", "The measured crystal that matches it was made under high pressure, and may be only metastable at normal pressure.", "Sm is calculated as trivalent, with its 4f electrons held in the core, so their moment and levels are left out. Its PAW file is pslibrary's, regenerated with an added f projector that was set by agreement with VASP.", "Sm's empty 4f level may really lie below the conduction band, and narrow the gap.", "r²SCAN can choose the wrong magnetic order, or give one to a crystal that really has none."], "caution": "Some of these results are doubtful; see the notes after them.", "values": {"electronic_permittivity": null, "refractive_index": null, "principal_refractive_indices": null, "birefringence": null, "reflectance_below_the_gap": null, "electronic_polarisability_Å3_per_formula_unit": null, "electronic_permittivity_tensor": null, "born_charges_e": null}, "structure": {"cell": {"a": 7.668, "b": 3.749, "c": 13.037}, "sites": [["Sm", "4c", 0.0908, 0.25, 0.1712], ["Cr", "4c", 0.345, 0.25, 0.949], ["S", "4c", 0.1943, 0.25, 0.7894], ["S", "4c", 0.3394, 0.25, 0.5058], ["S", "4c", 0.4833, 0.25, 0.1113]], "relaxed_in": "r²SCAN", "starting_structure": "a calculated one from the Materials Project"}, "ground_state": {"method": "r²SCAN", "program": "our DFT code", "energy_above_hull_meV_per_atom": 0, "magnetic_order_without_4f_moments": "antiferromagnetic"}, "notes_on_the_results": {"notes": ["The numbers that follow are only as calculated, and are too unsure to count as results. The response to a field didn't converge with the k-points of our usual mesh, and a run on a finer one gave no result.", "Electronic permittivity ε∞, with the ions held: 8.50 along a, 9.33 along b and 8.24 along c, with a mean of 8.69. Well below the gap and above the vibrations, the mean gives a refractive index of 2.948, and the birefringence is 0.185.", "Born charges in e, as means over directions: Sm +4.26 (principal values +3.63, +4.40 and +4.75), Cr +2.46 (principal values +1.50, +2.28 and +3.60), S1 −2.34 (principal values −2.71, −2.21 and −2.09), S2 −2.32 (principal values −3.21, −2.37 and −1.39), S3 −2.06 (principal values −2.43, −1.93 and −1.83).", "Where the gap without exact exchange is narrow or closed, as it is here, HSE06's electronic permittivity can be far off.", "The remaining notes are on the crystal's structure and ground state.", "Against the structure on which the magnetic orders were first compared, the lowest one's relaxation strains the crystal by up to 1.6% and shifts atoms by up to 0.07 Å.", "Without a U, the gap in r²SCAN of a compound with moments on an open d shell can be several times too narrow."]}, "run_times": {"this_property": ["Our DFT code, HSE06 single point (20 atoms, 24 k-points, spin-polarised): 11 min on 16 vCPUs (Intel Xeon).", "Our DFT code, HSE06 DFPT permittivity and Born charges with their ground state (20 atoms, 24 k-points, spin-polarised): 76 min on 32 vCPUs (Intel Xeon).", "Our DFT code, PBEsol+U single point, 12 runs (20 atoms, spin-polarised): from 39 s to 61 s (both of those: 24 k-points) on 4 vCPUs, summing to 9.8 min.", "Our DFT code, PBEsol+U single point (20 atoms, 112 k-points, spin-polarised): 49 s on 16 vCPUs (Intel Xeon).", "Our DFT code, PBEsol+U search for the lowest filling of the orbitals, 2 runs (20 atoms, 8 k-points, spin-polarised, light settings): 16 to 25 s each on 4 vCPUs.", "Our DFT code, PBEsol+U single point with band energies, 2 runs (20 atoms, 112 k-points, spin-polarised): 79 s (bands at 4 k-points) and 2.1 min (bands at 96 k-points) on 16 vCPUs (Intel Xeon).", "Our DFT code, HSE06 DFPT permittivity and Born charges with their ground state, unfinished (20 atoms, 135 k-points, spin-polarised): 10 h on 32 vCPUs (Intel Xeon).", "Together these used 365 vCPU-hours."]}}